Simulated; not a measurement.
{"formula": "CsCrCl3", "space_group": "C2/c", "property": "a calculation that gave no result", "of": {"calculation": "a core-hole calculation", "settings": {"element": "Cr", "functional": "hse06"}}, "method": {"name": "a core-hole calculation in HSE06, for the crystal as relaxed in r²SCAN+U+rVV10 (U = 1 eV on Cr)", "program": "dft"}, "notes": ["The remaining notes are on the crystal's structure and ground state.", "In our tests on five chlorides and bromides, the gap in r²SCAN with a U was up to 1.5 eV too narrow.", "r²SCAN+U+rVV10 can choose the wrong magnetic order, or give one to a crystal that really has none.", "With a U, an order of the d orbitals can distort a crystal far more than it really does."], "structure": {"cell": {"a": 7.249, "b": 12.277, "c": 6.157, "beta": 92.75}, "sites": [["Cs", "4e", 0, 0.3367, 0.25], ["Cr", "4a", 0, 0, 0], ["Cl", "4e", 0, 0.8464, 0.25], ["Cl", "8f", 0.2431, 0.0842, 0.2181]], "relaxed_in": "r²SCAN+U+rVV10 (U = 1 eV on Cr)", "starting_structure": "a calculated one from the Materials Project"}, "ground_state": {"method": "r²SCAN+U+rVV10", "program": "dft", "energy_above_hull_meV_per_atom": 0, "magnetic_order": "antiferromagnetic"}, "notes_on_the_results": {"notes": ["The DFT code gave no binding energy, since with the hole the supercell's moments or occupations changed by more than it allows for a hole.", "The remaining notes are on the crystal's structure and ground state.", "The crystal's relaxation began in space group P6_3/mmc with 10 atoms in the primitive cell, and didn't keep that symmetry."]}, "run_times": {"this_calculation": ["HSE06 single point (10 atoms, 45 k-points, spin-polarised): 4.3 min on 16 vCPUs (AMD EPYC).", "PBEsol+U DFPT permittivity and Born charges with their ground state (10 atoms, 80 k-points, further k-points of its own for the field's response, spin-polarised): 36 s on 16 vCPUs (AMD EPYC).", "pydefect, image-charge correction: 1 s on 4 vCPUs (Intel Xeon).", "HSE06 ΔSCF core-level binding energy from a ground state and a core-hole run, with its final state rejected (50 atoms, 9 k-points, spin-polarised): 3.3 h on 32 vCPUs (AMD EPYC).", "Together these used 107 vCPU-hours."]}}